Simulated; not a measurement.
{"formula": "Ti3MoC3", "space_group": "Cmcm", "property": "relaxed structure and formation energy", "method": {"name": "r²SCAN", "program": "dft", "known_error": "On alloys and other crystals with few anions or none in our tests, it missed measured formation enthalpies by 0.05 eV per atom and volumes by 1.5% on average. Its competing phases and elements may have used any of our builds. Put on one zero, their energies agreed within 0.13 meV per atom in nine of ten, but about one magnetic run in fifty ended in another state."}, "notes": ["A learned potential took the relaxation's first steps, and DFT finished it. No distortion of lower symmetry was looked for, except any that an order of spins or orbitals brings, so the crystal may be unstable against one.", "The hull is built from a list of measured and predicted phases of these elements, in the same method. Most of those were relaxed by a learned potential and then loosely by DFT, which in a few left the potential's cell as it was.", "In our tests the cohesive energies of 22 transition metals missed by 0.4 eV per atom on average, and a compound carries its elements' errors in proportion.", "The states at the Fermi level are averaged over about 0.1 eV.", "A label such as Ti1 counts that element's sites, in the structure's order.", "The formation energy is relative to ω-Ti (lower in r²SCAN than its usual form), bcc Mo and graphite.", "Our list of phases has no other structure of this formula, so none was compared."], "structure": {"cell": {"a": 8.65, "b": 8.43, "c": 4.321}, "sites": [["Ti", "4c", 0, 0.1199, 0.25], ["Ti", "8g", 0.2382, 0.8721, 0.25], ["Mo", "4c", 0, 0.6051, 0.25], ["C", "4c", 0, 0.8675, 0.25], ["C", "8g", 0.2501, 0.625, 0.25]], "relaxed_in": "r²SCAN", "before_relaxation": {"source": "a calculated one from the Alexandria database", "space_group": "Cmcm", "cell": {"a": 8.669, "b": 8.456, "c": 4.334}, "sites": [["Ti", "4c", 0, 0.1197, 0.25], ["Ti", "8g", 0.2392, 0.8723, 0.25], ["Mo", "4c", 0, 0.6086, 0.25], ["C", "4c", 0, 0.8675, 0.25], ["C", "8g", 0.2496, 0.6244, 0.25]]}}, "values": {"formation_energy_eV_per_atom": -0.759, "energy_above_hull_meV_per_atom": 81, "cohesive_energy_eV_per_atom": 6.83, "band_gap_eV": 0.0, "states_at_fermi_level_per_eV_per_atom": 0.28, "unenhanced_sommerfeld_coefficient_mJ_per_K2_per_mol_of_atoms": 0.67, "density_g_per_cm3": 5.81, "volume_Å3_per_atom": 11.25, "magnetic_order": "none", "dimensions_of_bonding": 3, "is_polar": false, "nearest_neighbours_Å": {"Ti–C": 2.06, "Mo–C": 2.17}, "neighbours": {"Ti1": "5 C (1 at 2.13 and 4 at 2.16 Å), 10 Ti at 2.93 to 3.11 Å and 2 Mo at 3.17 Å", "Ti2": "5 C at 2.06 to 2.16 Å, 8 Ti at 2.93 to 3.11 Å and 4 Mo (1 at 3.00, 1 at 3.05 and 2 at 3.14 Å)", "Mo": "3 C (2 at 2.17 and 1 at 2.21 Å), 2 Mo at 2.79 Å and 10 Ti at 3.00 to 3.17 Å", "C1": "5 Ti (2 at 2.06, 1 at 2.13 and 2 at 2.16 Å) and 1 Mo at 2.21 Å", "C2": "5 Ti (1 at 2.09, 1 at 2.13 and 3 at 2.16 Å) and 1 Mo at 2.17 Å"}, "lowest_mixture_of_other_formulas": [{"formula": "TiC", "space_group": "Fm-3m", "share_of_atoms": 0.857, "formation_energy_eV_per_atom": -0.98, "structure_is_from": "the Materials Project"}, {"formula": "Mo", "share_of_atoms": 0.143}], "energy_above_that_mixture_meV_per_atom": 81}, "notes_on_the_results": {"notes": ["Through its 5 C, Ti1 shares edges with 8 Ti, and corners with 4 Ti (Ti–C–Ti 94 to 174°) and 5 Mo. Through its 5 C, Ti2 shares edges with 7 Ti and 1 Mo, and corners with 6 Ti (Ti–C–Ti 94 to 180°) and 3 Mo. Through its 3 C, Mo shares edges with 2 Ti, and corners with 11 Ti.", "No lower state came from starting with parallel or opposed spins.", "It has no gap, as the valence and conduction bands overlap, by at least 0.55 eV."]}, "run_times": {"relaxation_and_ground_state": ["The learned potential PET-MAD, first guess at the structure, which DFT may not use (14 atoms): 17 s on 4 vCPUs (AMD EPYC).", "r²SCAN single point, 12 runs: from 9 s (14 atoms, 200 k-points, spin-polarised, light settings) to 52 s (28 atoms, 96 k-points, spin-polarised, light settings) on 4 vCPUs, summing to 4.5 min.", "r²SCAN single point (28 atoms, 112 k-points, spin-polarised, light settings): 20 s on 16 vCPUs (Intel Xeon).", "r²SCAN relaxation (14 atoms, 216 k-points, 6 steps): 39 s on 4 vCPUs (Intel Xeon Platinum 8488C).", "r²SCAN single point with band energies, 4 runs (14 atoms, 300 k-points): from 15 s (bands at 30 k-points) to 43 s (bands at 725 k-points) on 4 vCPUs, summing to 1.7 min.", "Together these used 34 vCPU-minutes."]}}